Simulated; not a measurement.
{"formula": "MnPdAl2", "space_group": "P4/mmm", "property": "orbital make-up of the electronic states", "method": {"name": "r²SCAN, with Löwdin's projections of the states", "program": "our DFT code", "known_error": "In our tests on 61 crystals, our DFT code and VASP agreed within 0.05 eV on a centre and 1 point on a share nine times in ten, but another choice of orbitals often changes a share by 10 to 60% of itself, and typically moves a centre by 0.1 eV, or by 0.3 for an early metal's d and 0.7 for a metal's p."}, "notes": ["Our DFT code projects the states on free atoms' orbitals, made orthogonal by Löwdin's method, and our own script averages over energy, so counts and shares are approximate.", "A shell's centre is the mean energy of the middle 80% of its filled states, over all its element's atoms, and its marks are the means around their 10% and 90% points. Its count includes its share of the bonds, so a formally empty shell has one too.", "Energies are from the Fermi level, and states are counted down to −12 eV, or −17 for Al 3p. A shell may have gaps between its marks, so its centre is a mean and needn't be a level. Weight in a distant band can pull a mark far out, and the centre too.", "Densities of states are of both spins, and are converged to about 5%, except beside narrow peaks and in dips. Those at the Fermi level are averaged over about 0.1 eV, so beside a steep edge they take in its tail.", "The rest of the states lies in shells that aren't named, such as most elements' outer s, or in no orbital, as between the atoms. Most metals' empty p shells aren't projected on, so their neighbours' counts and shares take in part of that weight.", "The remaining notes are on the crystal's structure and ground state.", "r²SCAN can give a metal moments that are too large, or that the real one lacks, and can choose the wrong order."], "caution": "The crystal's structure or ground state is in some doubt; see the notes after the results.", "structure": {"cell": {"a": 4.176, "c": 3.246}, "sites": [["Mn", "1a", 0, 0, 0], ["Pd", "1c", 0.5, 0.5, 0], ["Al", "2e", 0, 0.5, 0.5]], "relaxed_in": "r²SCAN", "starting_structure": "a calculated one from the Alexandria database"}, "values": {"filled_shells": {"Mn 3d": {"electrons_per_atom": 5.8, "centre_eV": -2.79, "lower_mark_eV": -4.8, "upper_mark_eV": -0.8}, "Pd 4d": {"electrons_per_atom": 9.3, "centre_eV": -4.22, "lower_mark_eV": -5.9, "upper_mark_eV": -2.2}, "Al 3p": {"electrons_per_atom": 2.3, "centre_eV": -4.07, "lower_mark_eV": -7.8, "upper_mark_eV": -0.9}}, "states_at_the_fermi_level_per_eV_per_atom": 0.41, "mean_states_per_eV_per_atom_in_ranges_from_the_fermi_level": {"−1.5 to 0 eV": 0.46, "−0.3 to 0 eV": 0.39, "0 to 0.3 eV": 0.47, "0 to 1.5 eV": 0.48}, "shares_at_the_fermi_level_percent": {"Mn 3d": 46, "Al 3p": 29, "Pd 4d": 11, "the rest": 14}, "states_at_the_fermi_level_per_eV_per_atom_of_its_element": {"Mn 3d": 0.74, "Pd 4d": 0.18, "Al 3p": 0.24}}, "ground_state": {"method": "r²SCAN", "program": "our DFT code", "energy_above_hull_meV_per_atom": 52, "magnetic_order": "ferromagnetic"}, "notes_on_the_results": {"notes": ["Within 1.5 eV of the Fermi level the density of states, per eV and atom and averaged over about 0.1 eV, is highest (0.81) at +1.15 eV. It stays above half of that from +0.98 to +1.38 eV. Within 1.5 eV of the Fermi level it is lowest (0.33) at the upper end of that range.", "The remaining notes are on the crystal's structure and ground state.", "Another structure of this formula, one built by analogy with a form of MnNiAl₂, in space group P4/mmm too but with its atoms arranged differently, lies 19 meV per atom below the crystal."]}, "run_times": {"this_property": ["Our DFT code, r²SCAN single point with density of states (4 atoms, 891 k-points, 5,120-point k-mesh for the density of states, spin-polarised): 43 s on 4 vCPUs (Intel Xeon)."]}}